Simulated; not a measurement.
{"formula": "KPbCuBr5", "space_group": "C2/c", "property": "a calculation that gave no result", "of": {"calculation": "magnetocrystalline anisotropy", "settings": {"functional": "r2SCAN", "self-consistent": false}}, "method": {"name": "magnetocrystalline anisotropy, for the crystal as relaxed in r²SCAN+U+rVV10 (U = 3 eV on Cu)", "program": "dft"}, "notes": ["The remaining notes are on the crystal's structure and ground state.", "In our tests on five chlorides and bromides, the gap in r²SCAN with a U was up to 1.5 eV too narrow.", "r²SCAN+U+rVV10 can choose the wrong magnetic order, or give one to a crystal that really has none.", "Where Cu is beyond divalent, the gap and the moments can be false: r²SCAN with a U gave both to LaCuO₃, whose films are paramagnetic metals (Wang et al., arXiv:2504.07369, 2025)."], "structure": {"cell": {"a": 8.818, "b": 13.031, "c": 10.365, "beta": 113.69}, "sites": [["K", "4e", 0, 0.3468, 0.25], ["Pb", "4a", 0, 0, 0], ["Cu", "4e", 0, 0.6758, 0.25], ["Br", "4e", 0, 0.1018, 0.25], ["Br", "8f", 0.1011, 0.2142, 0.6171], ["Br", "8f", 0.1478, 0.4413, 0.9369]], "relaxed_in": "r²SCAN+U+rVV10 (U = 3 eV on Cu)", "starting_structure": "a calculated one from the Alexandria database"}, "ground_state": {"method": "r²SCAN+U+rVV10", "program": "dft", "energy_above_hull_meV_per_atom": 86, "magnetic_order": "antiferromagnetic"}, "notes_on_the_results": {"notes": ["The anisotropy is not settled, since second variation couldn't be solved, and self-consistent runs alone aren't made for an order of so low a symmetry. The finest k-mesh has 30 points, with a smearing of 0.05 eV."]}, "run_times": {"this_calculation": ["r²SCAN single point with force-theorem magnetic anisotropy, stopped by an error (16 atoms, 30 k-points, spin-polarised): 7.5 min on 16 vCPUs (Intel Xeon).", "r²SCAN single point (16 atoms, 30 k-points, spin-polarised): 16 s on 16 vCPUs (AMD EPYC).", "pymatgen, Ewald sums of magnetic dipoles: 1 s on 4 vCPUs (AMD EPYC).", "Together these used 2.1 vCPU-hours."]}}